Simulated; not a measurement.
{"formula": "YNiGa3Ge", "space_group": "I4mm", "property": "relaxed structure and formation energy", "method": {"name": "r²SCAN", "program": "dft", "known_error": "On alloys and other crystals with few anions or none in our tests, it missed measured formation enthalpies by 0.05 eV per atom and volumes by 1.5% on average. Its competing phases and elements may have used any of our builds. Put on one zero, their energies agreed within 0.13 meV per atom in nine of ten, but about one magnetic run in fifty ended in another state."}, "notes": ["A learned potential took the relaxation's first steps, and DFT finished it. No distortion of lower symmetry was looked for, except any that an order of spins or orbitals brings, so the crystal may be unstable against one.", "The hull is built from a list of measured and predicted phases of these elements, in the same method. Most of those were relaxed by a learned potential and then loosely by DFT, which in a few left the potential's cell as it was.", "In our tests the cohesive energies of 22 transition metals missed by 0.4 eV per atom on average, and a compound carries its elements' errors in proportion.", "The states at the Fermi level are averaged over about 0.1 eV.", "A label such as Y1 counts that element's sites, in the structure's order.", "Our list of phases has no other structure of this formula, so none was compared.", "The relaxed crystal is itself among the listed phases, one from the Materials Project."], "structure": {"cell": {"a": 4.171, "c": 23.908}, "sites": [["Y", "2a", 0, 0, 0], ["Y", "2a", 0, 0, 0.2978], ["Ni", "2a", 0, 0, 0.1437], ["Ni", "2a", 0, 0, 0.8612], ["Ga", "4b", 0, 0.5, 0.0898], ["Ga", "4b", 0, 0.5, 0.1977], ["Ga", "4b", 0, 0.5, 0.4034], ["Ge", "2a", 0, 0, 0.4947], ["Ge", "2a", 0, 0, 0.7672]], "relaxed_in": "r²SCAN", "before_relaxation": {"source": "a calculated one from the Materials Project", "space_group": "I4mm", "cell": {"a": 4.207, "c": 24.116}, "sites": [["Y", "2a", 0, 0, 0], ["Y", "2a", 0, 0, 0.2968], ["Ni", "2a", 0, 0, 0.1429], ["Ni", "2a", 0, 0, 0.8614], ["Ga", "4b", 0, 0.5, 0.0878], ["Ga", "4b", 0, 0.5, 0.1965], ["Ga", "4b", 0, 0.5, 0.4047], ["Ge", "2a", 0, 0, 0.4945], ["Ge", "2a", 0, 0, 0.7673]]}}, "values": {"formation_energy_eV_per_atom": -0.533, "energy_above_hull_meV_per_atom": 24, "cohesive_energy_eV_per_atom": 4.06, "band_gap_eV": 0.0, "states_at_fermi_level_per_eV_per_atom": 0.36, "unenhanced_sommerfeld_coefficient_mJ_per_K2_per_mol_of_atoms": 0.84, "density_g_per_cm3": 6.86, "volume_Å3_per_atom": 17.33, "magnetic_order": "none", "dimensions_of_bonding": 3, "is_polar": true, "nearest_neighbours_Å": {"Ni–Ge": 2.25, "Ni–Ga": 2.32, "Y–Ge": 2.95}, "neighbours": {"Y1": "4 Ge at 2.95 Å and 8 Ga (4 at 2.99 and 4 at 3.11 Å)", "Y2": "4 Ge at 3.04 Å, 8 Ga (4 at 3.17 and 4 at 3.27 Å) and 4 Ni at 3.32 Å", "Ni1": "8 Ga at 2.45 Å [cube]", "Ni2": "1 Ge at 2.25 Å, 4 Ga at 2.32 Å and 5 Y at 3.32 Å", "Ga1": "2 Ni at 2.45 Å, 5 Ga (1 at 2.58 and 4 at 2.95 Å), 2 Y at 2.99 Å and 2 Ge at 3.08 Å", "Ga2": "2 Ni at 2.45 Å, 5 Ga (1 at 2.58 and 4 at 2.95 Å), 2 Ge at 2.67 Å and 2 Y at 3.17 Å", "Ga3": "2 Ni at 2.32 Å (128° apart), 4 Ga at 2.95 Å, 2 Ge at 3.02 Å and 4 Y (2 at 3.11 and 2 at 3.27 Å)", "Ge1": "4 Y at 2.95 Å and 8 Ga (4 at 3.02 and 4 at 3.08 Å) [cuboctahedron]", "Ge2": "1 Ni at 2.25 Å, 4 Ga at 2.67 Å and 4 Y at 3.04 Å"}, "lowest_mixture_of_other_formulas": [{"formula": "Y2Ga3Ge", "space_group": "Pmm2", "share_of_atoms": 0.5, "formation_energy_eV_per_atom": -0.758, "structure_is_from": "Alexandria"}, {"formula": "Ni2Ga3", "space_group": "P-3m1", "share_of_atoms": 0.417, "formation_energy_eV_per_atom": -0.426, "structure_is_from": "the Materials Project"}, {"formula": "Ge", "share_of_atoms": 0.083}], "energy_above_that_mixture_meV_per_atom": 24}, "notes_on_the_results": {"notes": ["The formation energy is relative to hcp Y (ferromagnetic in r²SCAN, unlike the real metal; the moments lower that metal by about 40 meV per Y atom), ferromagnetic fcc Ni, α-Ga and diamond Ge.", "No lower state came from starting with parallel or opposed spins."]}, "run_times": {"relaxation_and_ground_state": ["r²SCAN single point, 8 runs (12 atoms): from 12 s (144 k-points, light settings) to 29 s (576 k-points) on 4 vCPUs (AMD EPYC), summing to 2.9 min.", "r²SCAN single point, 4 runs (24 atoms, spin-polarised, light settings): from 20 s (72 k-points) to 30 s (100 k-points) on 16 vCPUs (AMD EPYC), summing to 99 s.", "r²SCAN relaxation (12 atoms, 243 k-points, 6 steps): 15 s on 16 vCPUs (AMD EPYC).", "r²SCAN single point with band energies (12 atoms, 256 k-points, bands at 106 k-points): 13 s on 16 vCPUs (Intel Xeon).", "Together these used 45 vCPU-minutes."]}}